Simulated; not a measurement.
{"material": "amorphous Al₂O₃", "defect": "P in place of Al", "method": "These results are calculated by density functional theory, in the hybrid HSE06 unless a key names another functional. The film is modelled by 6 periodic cells, with no surface, which were chosen from 8 for a low energy and a wide gap. First the learned potential PET-MAD-S 1.6 quenched them from the melt at about 60 K/ps, with springs to keep hot anions from pairing. r²SCAN then aged each by keeping whichever of over 100 local disturbances lowered it, and r²SCAN+rVV10 relaxed it to zero stress. Plain r²SCAN then relaxed its atoms once more. Each site is a random Al atom of a cell. The film only relaxes about the defect, and isn't melted or annealed with it, so an impurity that was there during growth may be bonded otherwise. Our plane-wave PAW DFT code relaxed each charge at fixed volume and spin, first in r²SCAN (500 eV) from distorted starts and from the neighbouring charges' structures, and then in HSE06 (450 eV) from the best of those, at the k-point (¼, ¼, ¼), with Γ too for the band edges. Spin–orbit coupling and zero-point motion are left out. Charged cells have Kumagai and Oba's correction, and vertical levels that of Gake et al., both in our own code, with the film's dielectric constants from perturbation theory in r²SCAN, at Γ in one to three of its cells.", "known_error": "In our tests, mostly on vacancies, H and main-group guests in oxides and nitrides, a site's thermodynamic level in HSE06 moved by 0.05 eV in VASP at the same structures (root mean square), by 0.2 in a cell four times as large, and by 0.2 with 60% more starts, which moved a mean of six sites by 0.1. Most hardly moved, and a few by 1 eV or more. Those starts moved HSE06's vertical levels by 0.4 eV, and formation energies in both HSE06 and r²SCAN by 0.2, apart from two sites in Si₃N₄. Where we compared them, HSE06's gaps of such cells lay from about 1.5 eV under measured ones (SiO₂ and AlN) to about 1 over (Nb₂O₅), so whether a level near an edge is in a real film's gap isn't settled.", "check_against_measurements": "In HSE06, eleven vertical levels in amorphous oxides were 0.9 eV from measured absorption, photoemission and detrapping energies (root mean square), which misses our bar of 0.6, though an absorption also has the attraction that these leave out. The error in a change was 1.2 eV, against 2.1 for predicting none. HSE06's thermodynamic levels in two silicate glasses failed against redox potentials in melts: under 80% of pairs were in order, and changes were worse than predicting none. A melt compensates each charge and these cells don't, and the errors follow the defect's charge, by about 1 eV for each unit.", "definitions": "A level is the Fermi level at which two relaxed charges are equal in energy, whatever barrier lies between them. A vertical level keeps the atoms of its first charge, and has no attraction between electron and hole. Each method's edges are its own highest filled and lowest empty levels of the same cell with nothing added. They can be tail states, and they and the film's own traps can lie on the miscoordinated atoms that a fast quench leaves. U is the level at which a charge gains an electron less that at which it loses one. It is given only at sites where every carrier is on or beside the defect, and the spin on the P changes in both steps with no bond between anions made or broken, so its mean needn't be the difference of the mean levels. A carrier counts as spread if under about half of it lies in a sphere of 15 atoms' volume. So small a cell can't hold a shallow, hydrogen-like state. A state with no unpaired electron is spin-restricted. Each method has its own state of each charge, which is the lowest that it found, except that one with a spread carrier has to be 0.7 eV lower to count, and one with a carrier trapped elsewhere 0.5 eV. Charges that weren't tried can be lower, as the film itself can trap further carriers. A bond is any contact within 0.45 Å of the covalent radii's sum that no third atom bridges at over 80°. Formation energies have the Fermi level at the method's own valence edge, and exchange atoms with black P and fcc Al. They leave out what the glass itself gained, where undoing the defect shows a gain. If the P held all the change, its formal valence would be the charge plus 3.", "charges_tried": ["+2", "+1", "0", "−1"], "sites": 6, "levels": [{"charges": "+2/+1", "above_valence_edge_in_hse06_ev": {"mean": 4.05, "standard_deviation": 0.53, "sites": 6}, "below_conduction_edge_in_hse06_ev": {"mean": 1.42, "standard_deviation": 0.5, "sites": 6}, "above_valence_edge_by_site_in_hse06_ev": [4.7, 4.1, 3.22, 4.44, 4.15, 3.67], "above_valence_edge_in_r2scan_ev": {"mean": 3.02, "standard_deviation": 0.54, "sites": 6}}, {"charges": "+1/0", "above_valence_edge_in_hse06_ev": {"mean": 2.28, "standard_deviation": 0.46, "sites": 6}, "below_conduction_edge_in_hse06_ev": {"mean": 3.19, "standard_deviation": 0.46, "sites": 6}, "above_valence_edge_by_site_in_hse06_ev": [2.26, 2.11, 2.93, 2.17, 1.57, 2.6], "above_valence_edge_in_r2scan_ev": {"mean": 1.5, "standard_deviation": 0.47, "sites": 6}}, {"charges": "0/−1", "above_valence_edge_in_hse06_ev": {"mean": 5.3, "standard_deviation": 0.34, "sites": 6}, "below_conduction_edge_in_hse06_ev": {"mean": 0.16, "standard_deviation": 0.31, "sites": 6}, "above_valence_edge_by_site_in_hse06_ev": [5.54, 5.71, 4.96, 5.24, 4.87, 5.49], "above_valence_edge_in_r2scan_ev": {"mean": 4.32, "standard_deviation": 0.36, "sites": 6}, "notes_on_hse06": ["At 2 of the 6 sites it lies above the conduction edge, so charge −1 is at best metastable."]}, {"charges": "+2/0", "above_valence_edge_in_hse06_ev": {"mean": 3.16, "standard_deviation": 0.21, "sites": 6}, "below_conduction_edge_in_hse06_ev": {"mean": 2.3, "standard_deviation": 0.16, "sites": 6}, "above_valence_edge_by_site_in_hse06_ev": [3.48, 3.11, 3.08, 3.31, 2.86, 3.13], "above_valence_edge_in_r2scan_ev": {"mean": 2.26, "standard_deviation": 0.22, "sites": 6}}], "vertical_levels": [{"from_charge": "+1", "to_charge": "+2", "above_valence_edge_in_hse06_ev": {"mean": 0.7, "standard_deviation": 0.52, "sites": 6}, "below_conduction_edge_in_hse06_ev": {"mean": 4.76, "standard_deviation": 0.55, "sites": 6}, "above_valence_edge_by_site_in_hse06_ev": [1.08, 0.94, -0.01, 0.31, 0.55, 1.36], "notes_on_hse06": ["At 1 of the 6 sites it lies within the valence band."]}, {"from_charge": "+1", "to_charge": "0", "above_valence_edge_in_hse06_ev": {"mean": 5.09, "standard_deviation": 0.38, "sites": 6}, "below_conduction_edge_in_hse06_ev": {"mean": 0.37, "standard_deviation": 0.4, "sites": 6}, "above_valence_edge_by_site_in_hse06_ev": [5.45, 5.3, 4.68, 4.59, 5.1, 5.44], "notes_on_hse06": ["At 1 of the 6 sites it lies within the conduction band."]}, {"from_charge": "0", "to_charge": "+1", "above_valence_edge_in_hse06_ev": {"mean": 0.2, "standard_deviation": 0.6, "sites": 6}, "below_conduction_edge_in_hse06_ev": {"mean": 5.26, "standard_deviation": 0.58, "sites": 6}, "above_valence_edge_by_site_in_hse06_ev": [0.27, -0.04, 1.25, -0.27, -0.41, 0.4], "notes_on_hse06": ["At 3 of the 6 sites it lies within the valence band."]}, {"from_charge": "−1", "to_charge": "0", "above_valence_edge_in_hse06_ev": {"mean": 2.48, "standard_deviation": 0.3, "sites": 6}, "below_conduction_edge_in_hse06_ev": {"mean": 2.98, "standard_deviation": 0.22, "sites": 6}, "above_valence_edge_by_site_in_hse06_ev": [2.98, 2.54, 2.46, 2.3, 2.08, 2.53]}], "u_by_charge_in_hse06_ev": {"+1": {"mean": -1.77, "standard_deviation": 0.9, "sites": 6}, "0": {"mean": 3.03, "standard_deviation": 0.54, "sites": 6}}, "states_in_hse06": [{"charge": "+2", "sites_where_it_is_the_lowest_of_the_charges_tried_somewhere_in_the_gap": 6, "sites_by_unpaired_electrons": {"0": 6}, "bonds_of_the_added_P": {"O": {"mean_number": 4.2, "mean_length_angstrom": 1.57}}, "formation_energy_in_r2scan_ev": {"mean": 0.38, "standard_deviation": 0.65, "sites": 6}}, {"charge": "+1", "sites_by_where_its_carriers_lie": {"on or beside the defect": 6}, "sites_where_it_is_the_lowest_of_the_charges_tried_somewhere_in_the_gap": 0, "sites_by_unpaired_electrons": {"1": 6}, "sites_by_element_with_most_spin": {"P": 6}, "spin_on_the_added_P_where_the_state_has_unpaired_electrons": {"mean": 0.49, "standard_deviation": 0.04, "sites": 6}, "bonds_of_the_added_P": {"O": {"mean_number": 3.8, "mean_length_angstrom": 1.66}}, "formation_energy_in_r2scan_ev": {"mean": 3.4, "standard_deviation": 0.48, "sites": 6}}, {"charge": "0", "sites_by_where_its_carriers_lie": {"on or beside the defect": 6}, "sites_where_it_is_the_lowest_of_the_charges_tried_somewhere_in_the_gap": 6, "sites_by_unpaired_electrons": {"0": 6}, "bonds_of_the_added_P": {"O": {"mean_number": 3.0, "mean_length_angstrom": 1.63}}, "formation_energy_in_r2scan_ev": {"mean": 4.91, "standard_deviation": 0.46, "sites": 6}}, {"charge": "−1", "sites_by_where_its_carriers_lie": {"on or beside the defect": 6}, "sites_where_it_is_the_lowest_of_the_charges_tried_somewhere_in_the_gap": 4, "sites_by_unpaired_electrons": {"1": 6}, "sites_by_element_with_most_spin": {"P": 6}, "spin_on_the_added_P_where_the_state_has_unpaired_electrons": {"mean": 0.6, "standard_deviation": 0.04, "sites": 6}, "bonds_of_the_added_P": {"O": {"mean_number": 2.0, "mean_length_angstrom": 1.64}, "Al": {"mean_number": 0.2, "mean_length_angstrom": 2.64}}, "formation_energy_in_r2scan_ev": {"mean": 9.22, "standard_deviation": 0.59, "sites": 6}}], "film": {"cells": 6, "atoms_in_a_cell": {"Al": 44, "O": 66}, "atoms_of_all_its_cells_by_number_of_bonds_in_r2scan": {"Al": {"4": 123, "5": 122, "6": 19}, "O": {"2": 13, "3": 342, "4": 41}}, "density_in_r2scan_rvv10_g_per_cm3": 3.18, "static_dielectric_constant_in_r2scan": 7.95, "electronic_dielectric_constant_in_r2scan": 2.79, "gap_in_hse06_ev": 5.46, "gap_in_r2scan_ev": 4.36, "cells_found_to_trap_one_hole_stably_with_nothing_added_in_hse06": "6 of 6", "level_of_that_hole_above_valence_edge_in_hse06_ev": {"mean": 0.62, "standard_deviation": 0.25, "sites": 6}, "cells_found_to_trap_one_electron_stably_with_nothing_added_in_hse06": "0 of 6"}, "run_times": ["a batch of r²SCAN relaxations in our DFT code, 119 runs (110 atoms): 11 to 819 s each on 16 vCPUs (AMD EPYC, Intel Xeon).", "a batch of r²SCAN single points in our DFT code, 6 runs (110 atoms): 9 to 12 s each on 16 vCPUs (AMD EPYC).", "a batch of HSE06 relaxations in our DFT code, 38 runs (110 atoms): 45 to 375 s each on 16 vCPUs (AMD EPYC, Intel Xeon).", "a batch of HSE06 single points in our DFT code, 12 runs (110 atoms): 19 to 371 s each on 16 vCPUs (AMD EPYC)."]}